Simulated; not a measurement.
{"formula": "Y2UPuO8", "space_group": "Pmmm", "property": "orbital make-up of the electronic states", "method": {"name": "r²SCAN+U (U = 1 eV on uranium and 1 eV on Pu), with Löwdin's projections of the states", "program": "dft", "known_error": "We haven't tested it with a U on an f shell, and without a U another choice of orbitals often changes a share by 10 to 60% of itself, and typically moves a centre by 0.1 eV, or by 0.3 for an early metal's d and 0.7 for a metal's p."}, "notes": ["The DFT code projects the states on free atoms' orbitals, made orthogonal by Löwdin's method, and our own script averages over energy, so counts and shares are approximate.", "A shell's centre is the mean energy of the middle 80% of its filled states, over all its element's atoms, and its marks are the means around their 10% and 90% points. Its count includes its share of the bonds, so a formally empty shell has one too.", "What a shell has below the lowest energy that is counted, as in the 2s bands of N, O and F, is left out, so its count can be short.", "Energies are from the valence-band top, and states are counted down to −12 eV. A shell may have gaps between its marks, so its centre is a mean and needn't be a level. Weight in a distant band can pull a mark far out, and the centre too.", "The U lowers the filled states of the shell that it acts on and raises the empty ones, so these figures depend on its size.", "In reality the 5f states of U and Pu are much changed by spin–orbit coupling and by correlation, which are left out, so their figures are only a rough guide.", "The shares of the highest filled and the lowest empty state are means over any states that are degenerate with them. Those within 0.3 eV can differ, since a flatter band nearby can outweigh that state.", "The rest of the states lies in shells that aren't named, such as most elements' outer s, or in no orbital, as between the atoms. Most metals' empty p shells aren't projected on, so their neighbours' counts and shares take in part of that weight.", "The d shells of Y, U and Pu are wide enough to take in part of the neighbours' states, so their weight in the filled states can be too high.", "The remaining notes are on the crystal's structure and ground state.", "In our tests on UO₂, CeO₂ and CeF₃, the gap in r²SCAN+U was about 1 to 3 eV too narrow (against the measured gaps in Chen and Kaltsoyannis, J. Phys. Chem. C 126, 11426, 2022; Lukens et al., Chemical Science, 2023; and Itoh et al., Journal of Luminescence, 2009).", "With spin–orbit coupling a gap in r²SCAN+U is usually too narrow, so it needn't be nearer the real one than the gap without.", "r²SCAN+U can choose the wrong magnetic order, or give one to a crystal that really has none.", "With a U, an order of the f orbitals can distort a crystal far more than it really does."], "caution": "The crystal's structure or ground state is in some doubt; see the notes after the results.", "structure": {"cell": {"a": 3.788, "b": 5.344, "c": 7.506}, "sites": [["Y", "2q", 0, 0, 0.2511], ["U", "1f", 0.5, 0.5, 0], ["Pu", "1h", 0.5, 0.5, 0.5], ["O", "2m", 0, 0.268, 0], ["O", "2n", 0, 0.2535, 0.5], ["O", "4v", 0.5, 0.2606, 0.2326]], "relaxed_in": "r²SCAN+U (U = 1 eV on uranium and 1 eV on Pu)", "starting_structure": "a calculated one from the Alexandria database"}, "values": {"filled_shells": {"Y 4d": {"electrons_per_atom": 1.1, "centre_eV": -3.33, "lower_mark_eV": -4.8, "upper_mark_eV": -1.5}, "U 6d": {"electrons_per_atom": 1.6, "centre_eV": -4.39, "lower_mark_eV": -5.1, "upper_mark_eV": -2.6}, "U 5f": {"electrons_per_atom": 2.4, "centre_eV": -2.55, "lower_mark_eV": -4.0, "upper_mark_eV": -1.3}, "Pu 6d": {"electrons_per_atom": 1.3, "centre_eV": -3.56, "lower_mark_eV": -4.7, "upper_mark_eV": -1.9}, "Pu 5f": {"electrons_per_atom": 4.7, "centre_eV": -1.25, "lower_mark_eV": -3.0, "upper_mark_eV": -0.3}, "O 2p": {"electrons_per_atom": 4.7, "centre_eV": -2.72, "lower_mark_eV": -4.6, "upper_mark_eV": -1.1}}, "shares_within_0.3_eV_of_the_valence_band_top_percent": {"Pu 5f": 57, "O 2p": 35, "U 5f": 2, "Y 4d": 1, "the rest": 3}, "shares_within_0.3_eV_of_the_conduction_band_bottom_percent": {"U 5f": 89, "Pu 5f": 5, "O 2p": 4, "Y 4d": 1, "the rest": 1}, "shares_of_the_highest_filled_state_percent": {"Pu 5f": 54, "O 2p": 43, "the rest": 3}, "shares_of_the_lowest_empty_state_percent": {"U 5f": 96, "O 2p": 2, "Y 4d": 1, "the rest": 2}, "other_spins_edge_below_the_valence_band_top_eV": 0.45, "other_spins_edge_above_the_conduction_band_bottom_eV": 0.04, "top_and_bottom_have_opposite_spins": false}, "ground_state": {"method": "r²SCAN+U", "program": "dft", "energy_above_hull_meV_per_atom": 8, "magnetic_order": "ferromagnetic", "kind_of_order_is_decided_in_this_method": false}, "notes_on_the_results": {"notes": ["The remaining notes are on the crystal's structure and ground state.", "The crystal's relaxation began in space group P2/m with 12 atoms in the primitive cell, and ended within 0.03 Å of the higher symmetry of space group Pmmm.", "The ground state's moments on plutonium are the spins alone, without the orbital moments that spin–orbit coupling brings. The real moments on plutonium, and their order, may be quite different, or they may vanish.", "The magnetic order is undecided, since the lowest states are too close to rank with confidence.", "The gap depends on the order: in r²SCAN+U and on the same k-points, another state, with opposed spins and no net moment, has a gap that is 0.10 eV wider.", "An order of the f orbitals shifts atoms by up to 0.01 Å, which is averaged out in the structure that is given.", "The electrons with a U may settle in several states, and this is the lowest that a search found in this cell."]}, "run_times": {"this_property": ["r²SCAN+U single point with density of states (12 atoms, 140 k-points, 1,320-point k-mesh for the density of states, spin-polarised): 78 s on 16 vCPUs (Intel Xeon)."]}}